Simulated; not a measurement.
{"material": "amorphous Ge₂₂Se₄₈Te₃₀", "family": "infrared chalcogenide glasses", "design": {"base": "Se", "second": "Te", "second_percent": 30, "third": "Ge", "third_percent": 22, "fourth": null, "fourth_percent": 0}, "nominal_atomic_percent": {"Ge": 22.0, "Se": 48.0, "Te": 30.0}, "method": "One cell of this glass, which learned potentials quenched from the melt and DFT then relaxed. One cell's values scatter about the glass's. The melts were cooled under a load, which was chosen to bring six trial glasses near their measured densities. So fast a quench leaves more disorder than a real glass has, and the composition may really crystallise or unmix. VASP then calculated the cells in r²SCAN+rVV10 at one k-point, without spin. A cell counts as relaxed if no force is over 0.15 eV/Å. A learned potential proposes how the ions follow a strain or a field, and directions in which it slides are pinned. That can leave one cell's modulus a fifth too high. The moduli are Voigt's averages, an upper bound. Neighbours are counted within 0.4 Å of the sum of their covalent radii but not across four-membered rings, and their means are over the atoms. The mean bond length averages each kind of bond's median. The formation energy is from the elements' crystals and molecules, whose runs had their own cutoff and k-meshes, with no correction. The electrons' responses are plain r²SCAN's. The spectrum is of independent electrons on a finer mesh, with the empty bands raised by HSE06's shift. Tauc's line is fitted where α is 100,000 to 400,000 per cm. The index is at 1550 nm, from that spectrum alone. The index leaves out the defects' absorption, below the Tauc gap or under 0.25 eV in r²SCAN. A nearly gapless cell's index can be a fifth from the others'.", "check_against_measurements": {"summary": "Against measurements on chalcogenide films and glasses, this method's mean error, and its root-mean-square error in a change, were: density 3% low and 4% (32 cases, and 1 with no value); Young's modulus 14% low and 20% (32 cases); index 7% high and 11% (18 cases); dielectric constant κ 4% high and 24% (8 cases, and 2 with no value); Tauc gap 22% low and 29% (27 cases). Over amorphous materials of all sorts, they were 1% high and 2% for 50 bond lengths, and 1% high and 13% for 53 coordination numbers. Between like materials the Tauc gap did no better than predicting no change. There were too few cases to judge dielectric constant κ. No formation energy or thermal conductivity was compared.", "properties": {"density": {"bar": "met", "least_change_taken_as_resolved": "10%"}, "Young's modulus": {"bar": "missed, with an error in a change of 20%, against a bar of 13% and 44% for predicting no change", "least_change_taken_as_resolved": "22%"}, "refractive index": {"bar": "missed, with an error in a change of 11%, against a bar of 3.5% and 22% for predicting no change", "least_change_taken_as_resolved": "13%"}, "mean bond length": {"bar": "missed, with an error in a change of 2.7% among films, against a bar of 2% and 22% for predicting no change", "least_change_taken_as_resolved": "4%"}, "mean coordination number": {"bar": "missed, with an error in a change of 13% (15% among films), against a bar of 10% and 69% for predicting no change", "least_change_taken_as_resolved": "17%"}}, "failed": {"Tauc gap, between like materials": "an error in a change of 29%, against a bar of 9% and 24% for predicting no change"}}, "atoms_in_the_cell": {"Ge": 22, "Se": 48, "Te": 30}, "density_g_per_cm3": 4.829, "youngs_modulus_gpa": 20.073, "mean_coordination": 2.46, "mean_bond_length_angstrom": 2.494, "formation_energy_ev_per_atom": -0.077, "refractive_index": 3.253, "tauc_gap_ev": 0.956, "bulk_modulus_gpa": 15.296, "shear_modulus_gpa": 7.833, "hse06_gap_between_levels_at_gamma_ev": 0.38, "failures": ["It gave no response to a field. Its gap in r²SCAN is under 0.25 eV, which is too narrow for a finite field."], "structure_from_the_learned_potential": {"cubic_cell_side_angstrom": 14.814, "positions_angstrom": {"Ge": [[0.996, 0.626, 6.171], [5.234, 13.518, 9.152], [7.359, 0.749, 6.561], [2.838, 11.685, 10.175], [2.698, 3.276, 5.924], [5.243, 6.789, 8.675], [11.912, 11.973, 0.213], [1.374, 12.907, 3.61], [1.941, 6.843, 10.548], [13.847, 6.477, 9.505], [10.551, 1.49, 13.521], [8.172, 9.248, 10.005], [12.581, 12.968, 3.762], [9.755, 5.881, 4.726], [4.261, 11.432, 2.378], [13.1, 6.47, 2.703], [11.432, 5.819, 7.697], [8.159, 8.501, 13.675], [4.431, 5.818, 5.173], [9.2, 13.716, 4.984], [12.405, 4.056, 0.319], [9.008, 5.028, 13.833]], "Se": [[7.073, 7.103, 10.181], [3.213, 8.068, 8.9], [10.372, 3.584, 4.615], [7.367, 3.099, 6.967], [4.878, 3.452, 4.965], [8.88, 11.439, 4.803], [4.782, 4.428, 9.049], [3.129, 13.504, 2.105], [14.39, 14.327, 3.02], [10.209, 4.602, 1.019], [9.322, 6.577, 6.971], [7.747, 10.336, 12.164], [10.831, 14.626, 11.876], [13.367, 4.114, 2.481], [11.382, 10.137, 13.717], [3.419, 6.681, 12.339], [12.779, 1.912, 14.248], [2.208, 13.459, 5.779], [12.908, 7.601, 0.582], [9.278, 0.631, 0.5], [9.583, 6.954, 12.545], [5.938, 7.192, 6.416], [4.724, 11.19, 8.845], [5.349, 14.354, 6.951], [7.831, 5.941, 3.352], [2.351, 1.815, 7.761], [6.386, 11.472, 1.385], [7.587, 10.486, 8.056], [9.336, 14.484, 7.271], [0.874, 4.944, 9.528], [5.989, 7.58, 14.148], [11.424, 7.46, 4.097], [6.46, 3.814, 10.544], [3.221, 14.043, 10.374], [7.453, 0.362, 4.223], [11.798, 5.395, 10.018], [10.926, 14.618, 3.613], [14.741, 8.078, 10.988], [9.683, 3.353, 12.288], [2.818, 10.165, 12.016], [13.296, 7.275, 7.335], [2.483, 5.559, 6.546], [7.224, 14.04, 10.364], [4.757, 10.768, 4.609], [12.287, 11.038, 2.433], [13.729, 13.277, 14.319], [1.035, 2.347, 4.501], [3.123, 9.914, 0.902]], "Te": [[1.229, 2.724, 11.858], [4.244, 6.945, 2.809], [6.305, 14.065, 12.71], [8.652, 3.164, 9.097], [0.814, 11.43, 13.513], [11.903, 1.577, 10.277], [10.032, 10.595, 7.22], [1.839, 5.772, 2.095], [1.271, 1.558, 0.981], [5.7, 1.161, 0.936], [3.171, 4.672, 14.033], [9.458, 9.215, 1.006], [11.606, 3.354, 6.828], [14.14, 12.304, 11.346], [5.868, 2.031, 13.116], [0.327, 6.916, 4.192], [13.233, 12.239, 6.182], [0.741, 10.325, 3.523], [0.559, 11.317, 9.037], [9.549, 13.014, 14.526], [7.485, 8.468, 2.959], [5.026, 10.574, 14.042], [1.994, 0.546, 13.404], [6.488, 4.985, 14.505], [13.354, 0.012, 6.979], [14.576, 1.1, 10.09], [3.649, 2.823, 1.692], [10.713, 9.202, 9.745], [13.702, 5.826, 13.766], [2.564, 9.777, 5.501]]}}, "structure_relaxed_by_dft": {"cubic_cell_side_angstrom": 14.689, "positions_angstrom": {"Ge": [[1.021, 0.325, 6.406], [5.275, 13.534, 8.888], [7.217, 0.899, 6.297], [2.912, 11.888, 10.335], [2.672, 3.037, 5.913], [5.3, 6.664, 8.607], [11.891, 11.878, 0.333], [1.523, 12.516, 4.032], [1.866, 6.97, 10.453], [13.684, 6.561, 9.238], [10.396, 1.405, 13.333], [8.197, 9.169, 9.682], [12.513, 12.542, 3.875], [9.537, 5.901, 4.559], [4.486, 11.366, 2.842], [12.974, 6.389, 2.679], [11.263, 5.813, 7.453], [8.043, 8.365, 13.243], [4.403, 5.605, 5.078], [9.099, 13.706, 4.804], [12.201, 4.128, 0.125], [8.813, 4.947, 13.543]], "Se": [[7.277, 6.931, 9.887], [3.396, 8.112, 9.005], [10.116, 3.595, 4.428], [7.183, 3.237, 6.817], [4.783, 3.23, 4.793], [8.718, 11.436, 4.594], [4.708, 4.369, 9.098], [3.383, 13.446, 2.865], [14.424, 13.859, 3.282], [9.988, 4.551, 0.878], [9.142, 6.596, 6.806], [7.563, 10.194, 11.796], [10.648, 14.365, 11.73], [13.174, 4.048, 2.29], [12.081, 10.484, 13.094], [2.678, 6.868, 12.666], [12.628, 2.126, 13.671], [2.032, 12.849, 6.341], [13.089, 7.679, 0.635], [9.423, 0.56, 0.641], [9.561, 6.804, 12.237], [5.882, 7.026, 6.301], [4.735, 11.191, 8.975], [5.275, 14.233, 6.623], [7.608, 6.012, 3.195], [2.391, 1.706, 7.852], [6.604, 11.573, 1.832], [7.443, 10.204, 7.696], [9.171, 14.507, 7.086], [0.864, 5.074, 9.393], [5.855, 7.449, 13.627], [11.211, 7.463, 3.9], [6.468, 3.709, 10.493], [3.37, 14.227, 10.208], [7.487, 0.575, 3.937], [11.699, 5.353, 9.756], [11.07, 14.393, 3.639], [14.552, 8.294, 10.586], [9.189, 3.102, 12.105], [2.903, 10.481, 12.282], [13.076, 7.34, 7.066], [2.495, 5.356, 6.485], [7.331, 14.134, 9.976], [5.008, 10.22, 4.846], [12.231, 10.684, 2.413], [13.556, 13.491, 0.007], [1.076, 1.897, 4.561], [3.308, 10.091, 1.169]], "Te": [[1.032, 2.913, 11.67], [4.021, 6.734, 2.762], [6.541, 14.099, 12.379], [8.643, 3.217, 8.822], [1.122, 11.701, 13.902], [11.483, 1.403, 9.992], [9.928, 10.729, 6.975], [1.676, 5.381, 2.253], [1.209, 1.196, 0.905], [5.66, 0.933, 0.835], [3.139, 4.545, 13.722], [9.323, 8.878, 0.765], [11.494, 3.369, 6.559], [13.841, 12.307, 12.008], [5.545, 1.985, 12.935], [0.199, 6.386, 4.421], [13.007, 11.721, 6.297], [1.046, 9.955, 3.632], [0.457, 11.764, 9.493], [9.435, 12.79, 14.677], [7.343, 8.597, 2.653], [5.15, 11.096, 14.272], [1.785, 0.601, 13.01], [6.227, 5.037, 14.357], [13.219, 14.376, 7.141], [14.204, 1.324, 9.857], [3.514, 2.568, 1.566], [10.737, 9.317, 9.546], [13.557, 5.905, 13.554], [2.727, 9.347, 5.701]]}}, "run_times": ["melt and quench on a learned NEP in LAMMPS, and an anneal on PET-MAD-S 1.6, 6 runs (100 atoms): 1,278 to 1,333 s each on 4 vCPUs (AMD EPYC).", "r²SCAN+rVV10 relaxation in VASP, 6 runs (100 atoms): 1,021 to 2,542 s each on 16 vCPUs (AMD EPYC, Intel Xeon).", "r²SCAN response to a field in VASP, 2 runs (100 atoms): 1,997 to 6,376 s each on 16 vCPUs (AMD EPYC, Intel Xeon).", "r²SCAN+rVV10 force constants in VASP, 2 runs (100 atoms): 557 to 619 s each on 16 vCPUs (AMD EPYC, Intel Xeon).", "r²SCAN+rVV10 elastic constants in VASP, 6 runs (100 atoms): 900 to 2,164 s each on 16 vCPUs (AMD EPYC, Intel Xeon).", "HSE06 levels in VASP, 4 runs (100 atoms): 183 to 394 s each on 16 vCPUs (AMD EPYC).", "r²SCAN optical spectrum in VASP, 4 runs (100 atoms): 568 to 942 s each on 16 vCPUs (AMD EPYC).", "r²SCAN response to a field in VASP, with no result, 2 runs: 109 to 147 s each on 16 vCPUs (AMD EPYC)."]}